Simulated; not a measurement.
{"formula": "C16H28N2O4", "space_group": "P-1", "property": "Bader charges", "method": {"name": "r²SCAN+rVV10, with Bader's analysis of the density", "program": "our DFT code", "known_error": "In our tests on over 100 crystals, our DFT code's and VASP's mean charges of an element differed by 0.01 e in the median, and by about 0.3 e at most, in perchlorates, where our DFT code's match a calculation with all the electrons."}, "notes": ["Sites are numbered by element in the order of the structure's list, and are given only where an element's atoms differ by 0.05 e or more.", "A Bader charge is not an oxidation state: in a salt it's usually smaller, and in an alloy it also counts how the atoms share the space.", "Our own script averages the atoms' charges, and gives any maximum of the density on a bond between two like atoms of a non-metal or metalloid to those atoms.", "The remaining notes are on the crystal's structure and ground state.", "In a crystal of molecules, the gap in r²SCAN+rVV10 was typically 35 to 45% narrower than by G₀W₀ in our tests."], "structure": {"cell": {"a": 6.816, "b": 7.242, "c": 9.404, "alpha": 105.78, "beta": 105.08, "gamma": 106.12}, "sites": [["C", "2i", 0.0197, 0.4028, 0.302], ["C", "2i", 0.0403, 0.9578, 0.7754], ["C", "2i", 0.0652, 0.8849, 0.2328], ["C", "2i", 0.2328, 0.2788, 0.4748], ["C", "2i", 0.3383, 0.1207, 0.4762], ["C", "2i", 0.4012, 0.5468, 0.1096], ["C", "2i", 0.4478, 0.6753, 0.0267], ["C", "2i", 0.4534, 0.3698, 0.084], ["H", "2i", 0.0475, 0.6116, 0.821], ["H", "2i", 0.0606, 0.271, 0.8207], ["H", "2i", 0.116, 0.6248, 0.654], ["H", "2i", 0.119, 0.9794, 0.8992], ["H", "2i", 0.1127, 0.2569, 0.5334], ["H", "2i", 0.1387, 0.5602, 0.3723], ["H", "2i", 0.1679, 0.9804, 0.723], ["H", "2i", 0.179, 0.895, 0.1685], ["H", "2i", 0.309, 0.2649, 0.2187], ["H", "2i", 0.3569, 0.4357, 0.5393], ["H", "2i", 0.323, 0.5838, 0.1944], ["H", "2i", 0.4143, 0.1326, 0.5972], ["H", "2i", 0.4114, 0.8149, 0.0485], ["H", "2i", 0.4653, 0.1466, 0.4237], ["O", "2i", 0.1799, 0.9154, 0.3925], ["O", "2i", 0.4119, 0.2391, 0.1614], ["N", "2i", 0.1247, 0.2537, 0.3098]], "relaxed_in": "r²SCAN+rVV10", "starting_structure": "a measured one from the Crystallography Open Database"}, "values": {"mean_charges_e": {"C": 0.3, "H": 0.08, "O": -1.18, "N": -1.1}, "charges_of_unlike_sites_e": {"C1": 0.31, "C2": 0.32, "C3": 0.49, "C4": 0.31, "C5": 0.5, "C6": -0.05, "C7": -0.04, "C8": 0.55, "H1": 0.03, "H2": 0.05, "H3": 0.02, "H4": 0.05, "H5": 0.05, "H6": 0.04, "H7": 0.02, "H8": 0.02, "H9": 0.61, "H10": 0.02, "H11": 0.04, "H12": 0.04, "H13": 0.06, "H14": 0.02, "O1": -1.12, "O2": -1.24}, "mean_basin_volumes_Å3": {"C": 8.7, "H": 6.3, "O": 15.5, "N": 9.7}}, "ground_state": {"method": "r²SCAN+rVV10", "program": "our DFT code", "energy_above_hull_meV_per_atom": 166, "magnetic_order": "none"}, "notes_on_the_results": {"notes": ["The remaining notes are on the crystal's structure and ground state.", "Its volume ends 6% smaller than in the measured structure from which it began. The calculation leaves out thermal and zero-point expansion."]}, "run_times": {"this_property": ["Our DFT code, r²SCAN+rVV10 single point with Bader charges (50 atoms, 120 k-points): 31 s on 16 vCPUs (AMD EPYC)."]}}